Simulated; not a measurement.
{"material": "Ti₃Cu₄ on diamond(110)", "family": "contacts to diamond", "design": {"semiconductor": "diamond", "face": "(110)", "contact": "Ti3Cu4", "termination": null}, "name": "Ti₃Cu₄ on diamond(110)", "semiconductor": "diamond", "semiconductor_face": "(110)", "contact": "Ti3Cu4", "contact_structure": "relaxed from COD 1525233", "contact_space_group": "I4/mmm", "spin": "none, so any magnetic order is left out", "terminating_element": null, "segregated_element": null, "method": "Periodic cells of alternating semiconductor and contact, each with two interfaces and its own orientation of the contact, which takes the strain. The learned potential PET-MAD chose each cell's endings and arrangement. Our DFT code then relaxed all but the semiconductor's middle in r²SCAN (PAW, 480 eV). A barrier joins r²SCAN's Fermi level to the bulk's HSE06 band edges through the electrostatic potential in that middle, with spin–orbit coupling in the valence edge. It and the interface energy are means of the cell's two interfaces. The interface energy is against the bulk semiconductor and the strained contact, whose strain energy is the learned potential's, at the chemical potentials given, which are in the middle of any range that is left free, and against the pure element for any added atoms. That with no reservoir has each cell at the potentials that favour it least, of those that the two crystals allow. A relaxation has settled once its forces are under 0.12 eV/Å and the next step promises under 0.03 eV, or once they are under 0.35 eV/Å and two steps have gained under 0.03 eV.", "check_against_measurements": {"summary": "This method failed its comparison with measurements on such contacts. Against published hole barriers of 38 contacts on bare or terminated diamond, it was 0.62 eV off (root mean square), and 0.31 eV too high on average. The difference between two contacts or terminations was 0.66 eV off, which ties with the 0.67 eV of predicting none. Compounds and interface energies are unchecked. That comparison came before terminated faces were made to keep their order, and a rerun of most of those cases was no better. The calculated gap is 5.30 eV, against a measured 5.47 (as quoted by Baumann and Nemanich, Journal of Applied Physics 83, 2072, 1998). So these values are this method's, and aren't known to be a real contact's.", "properties": {}}, "notes": ["every interface is clean and at 0 K; the search lets the outer 3 to 4 Å of each crystal mix, which for a reactive metal can take up most or all of the contact, as that may be only 11 Å thick", "the search is short and can miss the lowest arrangement, and the barriers have no image lowering or band bending", "the k-mesh is shifted to leave out the zone's centre, so states at a band's very edge aren't sampled; a negative barrier means that the Fermi level lies in the band, and its size is rough", "VASP supplied the band edges' small steps from the k-mesh to the true extrema, and the spin–orbit shift"], "electron_barrier_eV": 4.37, "hole_barrier_eV": 0.92, "hse06_band_gap_eV": 5.3, "interface_energy_J_per_m2": 2.37, "interface_energy_with_no_reservoir_J_per_m2": 2.51, "values_are": "means over the cells", "cells_without_a_result": 0, "barrier_standard_error_eV": 0.1, "barrier_standard_error_is": "from the 0.14 eV by which such a contact's cells usually scatter", "chemical_potentials_against_the_elements_eV": {"C": 0.0, "Ti": -0.16, "Cu": -0.12}, "cells": [{"contact_face": "(001)", "contact_strains_percent": [-1.1, -6.7], "area_angstrom2": 53.8, "formula": "C156Cu48Ti42", "electron_barrier_eV": 4.4, "hole_barrier_eV": 0.89, "interface_energy_J_per_m2": 2.08, "rough_electron_barriers_at_the_semiconductors_upper_and_lower_faces_from_the_field_in_its_middle_eV": [4.34, 4.47], "k_mesh": [6, 2, 1], "largest_force_eV_per_angstrom": 0.266, "relaxation_settled": true, "thickest_mixed_layer_angstrom": 0.0, "contact_atoms": 90, "contact_atoms_over_3.6_angstrom_from_the_semiconductors": 70, "structure_from_the_learned_potential": {"lattice_angstrom": [[2.518, 3.561, 0.0], [-10.071, 7.121, 0.0], [-3.37, 2.361, 39.606]], "species": ["Cu", "Cu", "Cu", "Cu", "Cu", "Cu", "Cu", "Cu", "Cu", "Cu", "Cu", "Cu", "Ti", "Ti", "Ti", "Ti", "Ti", "Ti", "C", "C", "C", "C", "C", "C", "C", "C", "C", "C", "C", "C", "C", "C", "C", "C", "C", "C", "C", "C", "C", "C", "C", "C", "C", "C", "C", "C", "C", "C", "C", "C", "C", "C", "C", "C", "C", "C", "C", "C", "C", "C", "C", "C", "C", "C", "C", "C", "C", "C", "C", "C", "C", "C", "C", "C", "C", "C", "C", "C", "C", "C", "C", "C", "C", "C", "C", "C", "C", "C", "C", "C", "C", "C", "C", "C", "C", "C", "C", "C", "C", "C", "C", "C", "C", "C", "C", "C", "C", "C", "C", "C", "C", "C", "C", "C", "C", "C", "C", "C", "C", "C", "C", "C", "C", "C", "C", "C", "C", "C", "C", "C", "C", "C", "C", "C", "C", "C", "C", "C", "C", "C", "C", "C", "C", "C", "C", "C", "C", "C", "C", "C", "C", "C", "C", "C", "C", "C", "C", "C", "C", "C", "C", "C", "C", "C", "C", "C", "C", "C", "C", "C", "C", "C", "C", "C", "Ti", "Ti", "Ti", "Ti", "Ti", "Ti", "Cu", "Cu", "Cu", "Cu", "Cu", "Cu", "Cu", "Cu", "Cu", "Cu", "Cu", "Cu", "Ti", "Ti", "Ti", "Ti", "Ti", "Ti", "Ti", "Ti", "Ti", "Ti", "Ti", "Ti", "Cu", "Cu", "Cu", "Cu", "Cu", "Cu", "Cu", "Cu", "Cu", "Cu", "Cu", "Cu", "Ti", "Ti", "Ti", "Ti", "Ti", "Ti", "Cu", "Cu", "Cu", "Cu", "Cu", "Cu", "Cu", "Cu", "Cu", "Cu", "Cu", "Cu", "Ti", "Ti", "Ti", "Ti", "Ti", "Ti", "Ti", "Ti", "Ti", "Ti", "Ti", "Ti"], "cartesian_positions_angstrom": [[-4.69, 5.412, -11.564], [-1.566, 6.231, -11.56], [-1.213, 3.149, -11.497], [-5.102, 8.414, -11.498], [1.599, 3.554, -11.457], [-7.883, 8.053, -11.458], [-3.421, 7.151, -10.244], [-2.833, 4.495, -10.244], [-6.366, 6.622, -10.224], [0.049, 4.943, -10.218], [-6.582, 9.843, -10.127], [0.296, 1.759, -10.125], [-4.723, 5.454, -8.719], [-1.544, 6.178, -8.711], [-4.994, 8.403, -8.614], [-1.298, 3.194, -8.61], [-7.785, 7.948, -8.525], [1.498, 3.651, -8.522], [-1.252, 1.779, -6.952], [-7.568, 6.249, -6.958], [-6.274, 5.407, -6.931], [-2.548, 2.614, -6.932], [-6.307, 8.904, -6.911], [0.012, 2.674, -6.909], [-7.557, 9.757, -6.904], [-1.267, 5.292, -6.896], [1.254, 1.811, -6.902], [-5.033, 6.283, -6.887], [-2.52, 6.186, -6.882], [-3.783, 5.38, -6.874], [-7.551, 7.129, -5.679], [-6.285, 4.467, -5.68], [1.262, 4.447, -5.679], [-2.53, 3.549, -5.684], [-3.785, 4.44, -5.672], [-5.039, 3.57, -5.68], [-1.268, 4.429, -5.666], [-6.3, 8.016, -5.664], [-5.036, 7.16, -5.667], [-8.82, 7.999, -5.665], [-0.005, 3.565, -5.66], [-10.074, 7.126, -5.665], [-7.558, 6.227, -4.415], [-6.292, 5.349, -4.413], [-1.26, 1.79, -4.414], [-2.522, 2.67, -4.414], [-5.036, 6.241, -4.412], [-1.264, 5.342, -4.407], [-2.523, 6.238, -4.411], [0.005, 2.669, -4.407], [-3.782, 5.345, -4.406], [1.26, 1.776, -4.404], [-6.299, 8.903, -4.408], [-7.558, 9.789, -4.406], [-7.553, 7.121, -3.147], [-6.294, 8.011, -3.147], [-2.518, 7.121, -3.147], [-3.777, 4.451, -3.147], [-5.036, 7.121, -3.147], [-3.777, 8.011, -3.147], [-2.518, 3.561, -3.147], [-1.259, 4.451, -3.147], [-7.553, 10.682, -3.147], [-8.812, 8.011, -3.147], [0.0, 3.561, -3.147], [-1.259, 0.89, -3.147], [-6.294, 8.902, -1.888], [-7.553, 6.231, -1.888], [-3.777, 5.341, -1.888], [-2.518, 6.231, -1.888], [-6.294, 5.341, -1.888], [-5.036, 6.231, -1.888], [-1.259, 5.341, -1.888], [-2.518, 2.67, -1.888], [-8.812, 8.902, -1.888], [-7.553, 9.792, -1.888], [-1.259, 1.78, -1.888], [0.0, 2.67, -1.888], [-7.553, 7.121, -0.629], [-6.294, 8.011, -0.629], [-2.518, 7.121, -0.629], [-3.777, 4.451, -0.629], [-5.036, 7.121, -0.629], [-3.777, 8.011, -0.629], [-2.518, 3.561, -0.629], [-1.259, 4.451, -0.629], [-7.553, 10.682, -0.629], [-8.812, 8.011, -0.629], [0.0, 3.561, -0.629], [1.259, 4.451, -0.629], [-6.294, 8.902, 0.629], [-7.553, 6.231, 0.629], [-3.777, 5.341, 0.629], [-2.518, 6.231, 0.629], [-6.294, 5.341, 0.629], [-5.036, 6.231, 0.629], [-1.259, 5.341, 0.629], [-2.518, 2.67, 0.629], [-8.812, 8.902, 0.629], [-7.553, 9.792, 0.629], [-1.259, 1.78, 0.629], [0.0, 2.67, 0.629], [-7.553, 7.121, 1.888], [-6.294, 8.011, 1.888], [-2.518, 7.121, 1.888], [-3.777, 4.451, 1.888], [-5.036, 7.121, 1.888], [-3.777, 8.011, 1.888], [-2.518, 3.561, 1.888], [-1.259, 4.451, 1.888], [-7.553, 10.682, 1.888], [-8.812, 8.011, 1.888], [0.0, 3.561, 1.888], [1.259, 4.451, 1.888], [-6.294, 8.902, 3.147], [-7.553, 6.231, 3.147], [-3.777, 5.341, 3.147], [-2.518, 6.231, 3.147], [-6.294, 5.341, 3.147], [-5.036, 6.231, 3.147], [-1.259, 5.341, 3.147], [-2.518, 2.67, 3.147], [-8.812, 8.902, 3.147], [-7.553, 9.792, 3.147], [-1.259, 1.78, 3.147], [0.0, 2.67, 3.147], [0.002, 3.558, 4.403], [-0.01, -0.003, 4.405], [-3.786, 4.448, 4.402], [-3.776, 8.019, 4.411], [-6.299, 8.008, 4.403], [-8.822, 8.01, 4.404], [-5.043, 3.558, 4.406], [-2.528, 3.558, 4.408], [-7.562, 7.122, 4.407], [-5.033, 7.123, 4.409], [1.256, 4.455, 4.412], [-1.263, 4.442, 4.404], [-7.563, 9.797, 5.661], [0.007, 2.672, 5.659], [-3.775, 5.337, 5.658], [-8.812, 8.894, 5.662], [-6.311, 8.899, 5.659], [-2.518, 6.23, 5.662], [-5.034, 6.233, 5.663], [-1.256, 1.784, 5.676], [-1.268, 5.327, 5.663], [-6.299, 5.351, 5.674], [-7.567, 6.229, 5.669], [-2.528, 2.662, 5.67], [-10.075, 7.126, 6.924], [-0.003, 3.554, 6.922], [-5.042, 7.155, 6.919], [-6.306, 8.019, 6.924], [-1.265, 4.415, 6.925], [-8.828, 8.007, 6.928], [-5.037, 3.571, 6.93], [-3.787, 4.437, 6.927], [1.255, 4.441, 6.941], [-6.288, 4.458, 6.934], [-7.568, 7.132, 6.936], [-2.535, 3.551, 6.934], [-2.523, 6.186, 8.134], [-3.789, 5.381, 8.13], [-1.273, 5.289, 8.15], [-5.036, 6.285, 8.149], [-7.56, 9.758, 8.163], [1.251, 1.818, 8.162], [-6.314, 8.907, 8.174], [0.003, 2.668, 8.173], [-2.552, 2.612, 8.187], [-6.275, 5.402, 8.186], [-1.259, 1.772, 8.214], [-7.571, 6.243, 8.212], [1.489, 3.642, 9.776], [-7.793, 7.939, 9.779], [-1.306, 3.193, 9.868], [-4.999, 8.395, 9.871], [-1.565, 6.155, 9.973], [-4.742, 5.431, 9.974], [0.283, 1.745, 11.377], [-6.594, 9.828, 11.377], [0.053, 4.951, 11.474], [-6.358, 6.635, 11.475], [-2.857, 4.465, 11.503], [-3.45, 7.113, 11.504], [1.582, 3.535, 12.71], [-7.898, 8.039, 12.713], [-5.096, 8.43, 12.756], [-1.209, 3.156, 12.756], [-1.588, 6.204, 12.819], [-4.723, 5.375, 12.818], [0.396, 1.883, 14.308], [-6.71, 9.69, 14.308], [-2.903, 4.343, 14.32], [0.033, 4.899, 14.301], [-6.338, 6.681, 14.3], [-3.406, 7.232, 14.32], [-1.242, 3.129, 16.105], [1.657, 3.684, 16.117], [-4.65, 5.471, 16.096], [-1.662, 6.103, 16.097], [-7.975, 7.884, 16.116], [-5.058, 8.462, 16.103], [0.371, 1.874, 17.649], [-6.699, 9.678, 17.646], [-2.922, 4.338, 17.622], [0.022, 4.936, 17.639], [-6.297, 6.69, 17.636], [-3.397, 7.229, 17.621], [-1.241, 3.161, 18.947], [1.63, 3.652, 18.954], [-4.652, 5.452, 18.938], [-1.672, 6.113, 18.94], [-7.961, 7.891, 18.953], [-5.028, 8.475, 18.945], [-2.946, 4.315, 20.428], [0.008, 4.926, 20.43], [-6.288, 6.697, 20.436], [-3.377, 7.261, 20.431], [0.391, 1.9, 20.438], [-6.716, 9.647, 20.441], [-1.23, 3.174, 21.911], [1.635, 3.657, 21.917], [-4.639, 5.478, 21.918], [-1.698, 6.072, 21.911], [-7.983, 7.856, 21.924], [-5.011, 8.506, 21.925], [-2.962, 4.282, 23.217], [0.031, 4.954, 23.216], [-6.265, 6.731, 23.242], [-3.371, 7.26, 23.227], [0.372, 1.882, 23.224], [-6.734, 9.632, 23.24], [-1.256, 3.142, 24.746], [1.641, 3.693, 24.757], [-4.611, 5.487, 24.757], [-1.693, 6.066, 24.746], [-8.0, 7.855, 24.764], [-5.014, 8.485, 24.764], [-2.96, 4.261, 26.554], [0.005, 4.943, 26.554], [-6.257, 6.724, 26.539], [-3.334, 7.266, 26.56], [0.366, 1.922, 26.559], [-6.756, 9.618, 26.542]]}, "structure_relaxed_in_r2scan": {"lattice_angstrom": [[2.518, 3.561, 0.0], [-10.071, 7.121, 0.0], [-3.484, 2.177, 39.593]], "species": ["Cu", "Cu", "Cu", "Cu", "Cu", "Cu", "Cu", "Cu", "Cu", "Cu", "Cu", "Cu", "Ti", "Ti", "Ti", "Ti", "Ti", "Ti", "C", "C", "C", "C", "C", "C", "C", "C", "C", "C", "C", "C", "C", "C", "C", "C", "C", "C", "C", "C", "C", "C", "C", "C", "C", "C", "C", "C", "C", "C", "C", "C", "C", "C", "C", "C", "C", "C", "C", "C", "C", "C", "C", "C", "C", "C", "C", "C", "C", "C", "C", "C", "C", "C", "C", "C", "C", "C", "C", "C", "C", "C", "C", "C", "C", "C", "C", "C", "C", "C", "C", "C", "C", "C", "C", "C", "C", "C", "C", "C", "C", "C", "C", "C", "C", "C", "C", "C", "C", "C", "C", "C", "C", "C", "C", "C", "C", "C", "C", "C", "C", "C", "C", "C", "C", "C", "C", "C", "C", "C", "C", "C", "C", "C", "C", "C", "C", "C", "C", "C", "C", "C", "C", "C", "C", "C", "C", "C", "C", "C", "C", "C", "C", "C", "C", "C", "C", "C", "C", "C", "C", "C", "C", "C", "C", "C", "C", "C", "C", "C", "C", "C", "C", "C", "C", "C", "Ti", "Ti", "Ti", "Ti", "Ti", "Ti", "Cu", "Cu", "Cu", "Cu", "Cu", "Cu", "Cu", "Cu", "Cu", "Cu", "Cu", "Cu", "Ti", "Ti", "Ti", "Ti", "Ti", "Ti", "Ti", "Ti", "Ti", "Ti", "Ti", "Ti", "Cu", "Cu", "Cu", "Cu", "Cu", "Cu", "Cu", "Cu", "Cu", "Cu", "Cu", "Cu", "Ti", "Ti", "Ti", "Ti", "Ti", "Ti", "Cu", "Cu", "Cu", "Cu", "Cu", "Cu", "Cu", "Cu", "Cu", "Cu", "Cu", "Cu", "Ti", "Ti", "Ti", "Ti", "Ti", "Ti", "Ti", "Ti", "Ti", "Ti", "Ti", "Ti"], "cartesian_positions_angstrom": [[-4.466, 5.74, -11.567], [-1.376, 6.498, -11.526], [-1.104, 3.303, -11.453], [-5.037, 8.538, -11.477], [1.73, 3.817, -11.427], [-7.773, 8.22, -11.426], [-3.187, 7.513, -10.284], [-2.61, 4.785, -10.255], [-6.305, 6.715, -10.232], [0.122, 5.119, -10.167], [-6.507, 10.002, -10.141], [0.468, 2.002, -10.091], [-4.444, 5.75, -8.774], [-1.438, 6.554, -8.597], [-4.894, 8.513, -8.592], [-1.194, 3.432, -8.531], [-7.708, 8.021, -8.482], [1.68, 3.878, -8.494], [-1.238, 1.837, -6.965], [-7.563, 6.266, -6.943], [-6.27, 5.428, -6.911], [-2.529, 2.64, -6.916], [-6.293, 8.92, -6.911], [0.036, 2.699, -6.892], [-7.558, 9.74, -6.938], [-1.258, 5.292, -6.94], [1.236, 1.792, -6.89], [-5.029, 6.263, -6.873], [-2.55, 6.135, -6.904], [-3.794, 5.311, -6.868], [-7.552, 7.139, -5.668], [-6.283, 4.464, -5.69], [1.272, 4.462, -5.673], [-2.526, 3.549, -5.673], [-3.795, 4.416, -5.668], [-5.05, 3.545, -5.69], [-1.259, 4.429, -5.672], [-6.285, 8.017, -5.671], [-5.019, 7.151, -5.667], [-8.819, 8.0, -5.663], [0.015, 3.58, -5.66], [-10.071, 7.125, -5.672], [-7.551, 6.23, -4.412], [-6.287, 5.347, -4.412], [-1.255, 1.791, -4.412], [-2.524, 2.665, -4.406], [-5.031, 6.238, -4.404], [-1.267, 5.338, -4.412], [-2.527, 6.226, -4.412], [0.006, 2.677, -4.398], [-3.782, 5.334, -4.403], [1.253, 1.777, -4.401], [-6.293, 8.903, -4.406], [-7.556, 9.783, -4.407], [-7.553, 7.121, -3.147], [-6.294, 8.011, -3.147], [-2.518, 7.121, -3.147], [-3.777, 4.451, -3.147], [-5.036, 7.121, -3.147], [-3.777, 8.011, -3.147], [-2.518, 3.561, -3.147], [-1.259, 4.451, -3.147], [-7.553, 10.682, -3.147], [-8.812, 8.011, -3.147], [0.0, 3.561, -3.147], [-1.259, 0.89, -3.147], [-6.294, 8.902, -1.888], [-7.553, 6.231, -1.888], [-3.777, 5.341, -1.888], [-2.518, 6.231, -1.888], [-6.294, 5.341, -1.888], [-5.036, 6.231, -1.888], [-1.259, 5.341, -1.888], [-2.518, 2.67, -1.888], [-8.812, 8.902, -1.888], [-7.553, 9.792, -1.888], [-1.259, 1.78, -1.888], [0.0, 2.67, -1.888], [-7.553, 7.121, -0.629], [-6.294, 8.011, -0.629], [-2.518, 7.121, -0.629], [-3.777, 4.451, -0.629], [-5.036, 7.121, -0.629], [-3.777, 8.011, -0.629], [-2.518, 3.561, -0.629], [-1.259, 4.451, -0.629], [-7.553, 10.682, -0.629], [-8.812, 8.011, -0.629], [0.0, 3.561, -0.629], [1.259, 4.451, -0.629], [-6.294, 8.902, 0.629], [-7.553, 6.231, 0.629], [-3.777, 5.341, 0.629], [-2.518, 6.231, 0.629], [-6.294, 5.341, 0.629], [-5.036, 6.231, 0.629], [-1.259, 5.341, 0.629], [-2.518, 2.67, 0.629], [-8.812, 8.902, 0.629], [-7.553, 9.792, 0.629], [-1.259, 1.78, 0.629], [0.0, 2.67, 0.629], [-7.553, 7.121, 1.888], [-6.294, 8.011, 1.888], [-2.518, 7.121, 1.888], [-3.777, 4.451, 1.888], [-5.036, 7.121, 1.888], [-3.777, 8.011, 1.888], [-2.518, 3.561, 1.888], [-1.259, 4.451, 1.888], [-7.553, 10.682, 1.888], [-8.812, 8.011, 1.888], [0.0, 3.561, 1.888], [1.259, 4.451, 1.888], [-6.294, 8.902, 3.147], [-7.553, 6.231, 3.147], [-3.777, 5.341, 3.147], [-2.518, 6.231, 3.147], [-6.294, 5.341, 3.147], [-5.036, 6.231, 3.147], [-1.259, 5.341, 3.147], [-2.518, 2.67, 3.147], [-8.812, 8.902, 3.147], [-7.553, 9.792, 3.147], [-1.259, 1.78, 3.147], [0.0, 2.67, 3.147], [0.004, 3.559, 4.405], [-0.006, -0.003, 4.41], [-3.771, 4.45, 4.407], [-3.776, 8.014, 4.411], [-6.298, 8.013, 4.405], [-8.818, 8.006, 4.403], [-5.033, 3.565, 4.404], [-2.515, 3.556, 4.41], [-7.557, 7.123, 4.406], [-5.036, 7.126, 4.406], [1.26, 4.453, 4.408], [-1.256, 4.447, 4.407], [-7.556, 9.787, 5.669], [0.006, 2.673, 5.661], [-3.775, 5.336, 5.668], [-8.816, 8.899, 5.661], [-6.298, 8.903, 5.661], [-2.522, 6.232, 5.664], [-5.022, 6.241, 5.665], [-1.255, 1.786, 5.673], [-1.267, 5.335, 5.665], [-6.285, 5.357, 5.668], [-7.556, 6.23, 5.671], [-2.524, 2.66, 5.672], [-10.069, 7.136, 6.931], [0.003, 3.569, 6.92], [-5.024, 7.16, 6.925], [-6.293, 8.011, 6.924], [-1.268, 4.417, 6.925], [-8.815, 8.002, 6.93], [-5.042, 3.563, 6.942], [-3.79, 4.43, 6.939], [1.264, 4.453, 6.933], [-6.282, 4.473, 6.944], [-7.556, 7.129, 6.93], [-2.533, 3.545, 6.942], [-2.524, 6.159, 8.13], [-3.785, 5.375, 8.119], [-1.27, 5.286, 8.159], [-5.022, 6.28, 8.144], [-7.544, 9.755, 8.173], [1.25, 1.82, 8.169], [-6.307, 8.904, 8.159], [0.021, 2.684, 8.155], [-2.547, 2.614, 8.182], [-6.263, 5.412, 8.182], [-1.246, 1.8, 8.221], [-7.563, 6.235, 8.215], [1.532, 3.736, 9.742], [-7.789, 7.89, 9.747], [-1.283, 3.295, 9.809], [-4.971, 8.363, 9.821], [-1.549, 6.252, 9.961], [-4.674, 5.478, 10.003], [0.349, 1.81, 11.358], [-6.616, 9.831, 11.368], [0.093, 5.017, 11.458], [-6.36, 6.631, 11.475], [-2.815, 4.512, 11.522], [-3.397, 7.201, 11.529], [1.624, 3.61, 12.687], [-7.893, 8.036, 12.692], [-5.105, 8.443, 12.732], [-1.157, 3.206, 12.721], [-1.565, 6.227, 12.815], [-4.663, 5.461, 12.826], [0.427, 1.932, 14.311], [-6.697, 9.711, 14.316], [-2.864, 4.366, 14.326], [0.072, 4.942, 14.318], [-6.327, 6.72, 14.326], [-3.383, 7.292, 14.326], [-1.199, 3.175, 16.111], [1.679, 3.714, 16.113], [-4.621, 5.51, 16.092], [-1.64, 6.129, 16.095], [-7.957, 7.927, 16.118], [-5.037, 8.504, 16.113], [0.355, 1.851, 17.675], [-6.661, 9.744, 17.667], [-2.923, 4.334, 17.634], [0.091, 5.03, 17.656], [-6.265, 6.735, 17.648], [-3.377, 7.255, 17.634], [-1.165, 3.268, 18.936], [1.6, 3.614, 18.943], [-4.641, 5.466, 18.931], [-1.674, 6.101, 18.934], [-7.908, 7.965, 18.949], [-4.994, 8.529, 18.939], [-2.931, 4.321, 20.421], [0.064, 4.986, 20.432], [-6.253, 6.747, 20.434], [-3.369, 7.273, 20.424], [0.38, 1.893, 20.434], [-6.679, 9.715, 20.44], [-1.163, 3.261, 21.919], [1.601, 3.607, 21.932], [-4.637, 5.475, 21.918], [-1.696, 6.073, 21.91], [-7.919, 7.954, 21.93], [-4.974, 8.56, 21.928], [-2.952, 4.288, 23.195], [0.081, 5.026, 23.193], [-6.229, 6.779, 23.222], [-3.367, 7.264, 23.207], [0.346, 1.845, 23.207], [-6.667, 9.726, 23.226], [-1.24, 3.172, 24.75], [1.646, 3.709, 24.753], [-4.593, 5.505, 24.748], [-1.674, 6.09, 24.747], [-7.952, 7.919, 24.763], [-4.979, 8.53, 24.761], [-2.939, 4.298, 26.549], [0.008, 4.952, 26.551], [-6.203, 6.765, 26.527], [-3.318, 7.281, 26.542], [0.366, 1.93, 26.534], [-6.703, 9.698, 26.534]]}}, {"contact_face": "(001)", "contact_strains_percent": [-1.1, -6.7], "area_angstrom2": 53.8, "formula": "C157Cu48Ti42", "electron_barrier_eV": 4.34, "hole_barrier_eV": 0.95, "interface_energy_J_per_m2": 2.65, "k_mesh": [4, 4, 1], "largest_force_eV_per_angstrom": 0.324, "relaxation_settled": true, "thickest_mixed_layer_angstrom": 0.0, "contact_atoms": 90, "contact_atoms_over_3.6_angstrom_from_the_semiconductors": 69, "structure_from_the_learned_potential": {"lattice_angstrom": [[5.035, 3.561, 0.0], [-5.035, 7.121, 0.0], [0.026, 3.821, 39.717]], "species": ["Cu", "Cu", "Cu", "Cu", "Cu", "Cu", "Cu", "Cu", "Cu", "Cu", "Cu", "Cu", "Ti", "Ti", "Ti", "Ti", "Ti", "Ti", "C", "C", "C", "C", "C", "C", "C", "C", "C", "C", "C", "C", "C", "C", "C", "C", "C", "C", "C", "C", "C", "C", "C", "C", "C", "C", "C", "C", "C", "C", "C", "C", "C", "C", "C", "C", "C", "C", "C", "C", "C", "C", "C", "C", "C", "C", "C", "C", "C", "C", "C", "C", "C", "C", "C", "C", "C", "C", "C", "C", "C", "C", "C", "C", "C", "C", "C", "C", "C", "C", "C", "C", "C", "C", "C", "C", "C", "C", "C", "C", "C", "C", "C", "C", "C", "C", "C", "C", "C", "C", "C", "C", "C", "C", "C", "C", "C", "C", "C", "C", "C", "C", "C", "C", "C", "C", "C", "C", "C", "C", "C", "C", "C", "C", "C", "C", "C", "C", "C", "C", "C", "C", "C", "C", "C", "C", "C", "C", "C", "C", "C", "C", "C", "C", "C", "C", "C", "C", "C", "C", "C", "C", "C", "C", "C", "C", "C", "C", "C", "C", "C", "C", "C", "C", "C", "C", "C", "Ti", "Ti", "Ti", "Ti", "Ti", "Ti", "Cu", "Cu", "Cu", "Cu", "Cu", "Cu", "Cu", "Cu", "Cu", "Cu", "Cu", "Cu", "Ti", "Ti", "Ti", "Ti", "Ti", "Ti", "Ti", "Ti", "Ti", "Ti", "Ti", "Ti", "Cu", "Cu", "Cu", "Cu", "Cu", "Cu", "Cu", "Cu", "Cu", "Cu", "Cu", "Cu", "Ti", "Ti", "Ti", "Ti", "Ti", "Ti", "Cu", "Cu", "Cu", "Cu", "Cu", "Cu", "Cu", "Cu", "Cu", "Cu", "Cu", "Cu", "Ti", "Ti", "Ti", "Ti", "Ti", "Ti", "Ti", "Ti", "Ti", "Ti", "Ti", "Ti"], "cartesian_positions_angstrom": [[-0.309, 4.052, -11.659], [2.333, 5.819, -11.665], [0.694, 8.185, -11.583], [1.458, 1.571, -11.602], [3.946, 3.544, -11.589], [-1.975, 6.37, -11.54], [-1.419, 8.548, -10.397], [1.772, 3.752, -10.39], [0.231, 6.057, -10.365], [-0.578, 2.055, -10.309], [-2.315, 4.229, -10.219], [-4.128, 6.669, -10.189], [2.428, 5.633, -8.795], [1.45, 1.905, -8.733], [-2.046, 6.316, -8.714], [0.499, 7.861, -8.593], [3.918, 3.418, -8.567], [-0.144, 4.321, -8.537], [-1.514, 8.3, -8.391], [3.766, 5.319, -6.969], [0.014, 2.626, -6.966], [-0.009, 6.238, -6.95], [-1.27, 8.927, -6.951], [1.228, 5.362, -6.939], [-3.759, 5.386, -6.927], [-1.255, 5.379, -6.889], [0.011, 9.799, -6.907], [2.508, 6.196, -6.878], [2.507, 2.662, -6.879], [-2.518, 6.212, -6.801], [1.266, 1.801, -6.795], [1.256, 4.443, -5.682], [0.002, 3.564, -5.686], [-2.516, 3.562, -5.677], [-1.256, 8.005, -5.673], [0.002, 7.141, -5.684], [1.266, 8.0, -5.672], [-1.258, 4.436, -5.672], [3.773, 4.446, -5.677], [2.515, 3.577, -5.674], [-0.002, 0.007, -5.665], [-2.509, 7.135, -5.637], [-3.772, 7.996, -5.635], [-1.249, 8.911, -4.416], [1.256, 5.344, -4.417], [-1.264, 1.78, -4.416], [1.259, 8.901, -4.411], [-0.004, 2.664, -4.415], [2.518, 6.229, -4.408], [-1.259, 5.346, -4.407], [0.001, 6.233, -4.417], [2.513, 2.669, -4.407], [0.006, 9.797, -4.407], [-2.519, 6.232, -4.391], [1.254, 1.775, -4.392], [-2.518, 7.121, -3.147], [1.259, 8.011, -3.147], [2.518, 3.561, -3.147], [-3.777, 8.011, -3.147], [0.0, 3.561, -3.147], [3.777, 4.451, -3.147], [0.0, 7.121, -3.147], [-1.259, 4.451, -3.147], [0.0, 0.0, -3.147], [-1.259, 8.011, -3.147], [-2.518, 3.561, -3.147], [1.259, 4.451, -3.147], [-1.259, 8.902, -1.888], [-2.518, 6.231, -1.888], [3.777, 5.341, -1.888], [2.518, 2.67, -1.888], [1.259, 5.341, -1.888], [0.0, 2.67, -1.888], [-3.777, 5.341, -1.888], [0.0, 6.231, -1.888], [1.259, 1.78, -1.888], [0.0, 9.792, -1.888], [-1.259, 5.341, -1.888], [2.518, 6.231, -1.888], [0.0, 0.0, -0.629], [-1.259, 8.011, -0.629], [0.0, 3.561, -0.629], [3.777, 4.451, -0.629], [-2.518, 3.561, -0.629], [1.259, 4.451, -0.629], [-2.518, 7.121, -0.629], [1.259, 8.011, -0.629], [2.518, 3.561, -0.629], [1.259, 0.89, -0.629], [0.0, 7.121, -0.629], [-1.259, 4.451, -0.629], [1.259, 1.78, 0.629], [0.0, 9.792, 0.629], [1.259, 5.341, 0.629], [0.0, 2.67, 0.629], [-1.259, 5.341, 0.629], [2.518, 6.231, 0.629], [-1.259, 8.902, 0.629], [-2.518, 6.231, 0.629], [-1.259, 1.78, 0.629], [2.518, 2.67, 0.629], [-3.777, 5.341, 0.629], [0.0, 6.231, 0.629], [2.518, 3.561, 1.888], [1.259, 0.89, 1.888], [-2.518, 3.561, 1.888], [1.259, 4.451, 1.888], [0.0, 7.121, 1.888], [-1.259, 4.451, 1.888], [0.0, 0.0, 1.888], [-1.259, 8.011, 1.888], [0.0, 3.561, 1.888], [3.777, 4.451, 1.888], [-2.518, 7.121, 1.888], [1.259, 8.011, 1.888], [-1.259, 1.78, 3.147], [2.518, 2.67, 3.147], [-1.259, 5.341, 3.147], [2.518, 6.231, 3.147], [-3.777, 5.341, 3.147], [0.0, 6.231, 3.147], [1.259, 1.78, 3.147], [0.0, 9.792, 3.147], [1.259, 5.341, 3.147], [0.0, 2.67, 3.147], [-1.259, 8.902, 3.147], [-2.518, 6.231, 3.147], [2.517, 3.56, 4.396], [1.258, 0.894, 4.402], [1.256, 4.451, 4.403], [-0.002, 3.561, 4.403], [-0.002, 0.006, 4.4], [-2.517, 7.121, 4.398], [-0.0, 7.118, 4.417], [3.772, 4.454, 4.408], [-1.255, 8.011, 4.405], [-2.518, 3.558, 4.411], [-1.259, 4.45, 4.408], [1.26, 8.008, 4.41], [1.262, 1.783, 5.654], [2.526, 2.676, 5.651], [1.266, 5.334, 5.658], [-2.517, 6.236, 5.657], [-1.248, 8.899, 5.664], [-1.257, 1.785, 5.672], [-0.002, 2.679, 5.661], [2.518, 6.237, 5.678], [0.006, 9.793, 5.658], [-3.773, 5.335, 5.675], [-1.258, 5.344, 5.676], [0.011, 6.227, 5.681], [1.27, 0.888, 6.905], [2.526, 3.569, 6.905], [-2.51, 7.135, 6.916], [1.264, 4.434, 6.915], [0.016, 0.01, 6.928], [-1.247, 8.001, 6.935], [3.788, 4.428, 6.923], [-0.001, 3.57, 6.937], [0.015, 7.13, 6.953], [-1.257, 4.447, 6.954], [-2.507, 3.566, 6.962], [1.271, 8.007, 6.961], [1.27, 1.794, 8.113], [2.511, 2.641, 8.104], [-2.512, 6.227, 8.107], [1.264, 5.343, 8.105], [-1.246, 8.956, 8.151], [0.0, 2.611, 8.153], [-0.018, 9.816, 8.192], [-1.231, 1.75, 8.184], [-3.8, 5.401, 8.202], [2.552, 6.17, 8.201], [0.023, 6.214, 8.225], [-1.268, 5.36, 8.228], [-0.142, 7.982, 9.829], [-1.101, 3.577, 9.828], [3.312, 3.142, 9.901], [0.467, 1.288, 9.906], [-2.642, 5.84, 10.03], [1.396, 5.72, 10.031], [1.1, 3.425, 11.401], [-2.35, 8.124, 11.401], [-0.624, 5.772, 11.548], [0.291, 9.913, 11.587], [3.494, 5.194, 11.587], [1.896, 7.558, 11.669], [-0.965, 3.698, 12.819], [3.138, 3.049, 12.798], [0.647, 1.376, 12.799], [-0.284, 7.848, 12.818], [1.427, 5.425, 12.893], [-2.676, 6.126, 12.896], [1.894, 7.554, 14.362], [3.578, 5.171, 14.362], [0.209, 9.935, 14.362], [-0.624, 5.773, 14.409], [1.064, 3.384, 14.406], [-2.311, 8.163, 14.407], [-0.201, 7.86, 16.174], [1.48, 5.479, 16.166], [3.161, 3.108, 16.185], [-2.731, 6.069, 16.165], [-1.05, 3.689, 16.174], [0.623, 1.319, 16.184], [1.893, 7.556, 17.7], [3.566, 5.184, 17.711], [0.221, 9.929, 17.71], [-0.625, 5.776, 17.681], [1.055, 3.406, 17.692], [-2.305, 8.145, 17.691], [-0.209, 7.85, 18.997], [1.464, 5.482, 18.998], [3.15, 3.1, 19.001], [-2.716, 6.072, 18.999], [-1.043, 3.706, 18.998], [0.636, 1.33, 19.001], [-2.304, 8.149, 20.48], [-0.626, 5.78, 20.481], [1.052, 3.406, 20.478], [0.214, 9.93, 20.481], [1.89, 7.558, 20.48], [3.568, 5.185, 20.478], [-0.209, 7.852, 21.96], [1.469, 5.477, 21.956], [3.146, 3.104, 21.955], [-2.717, 6.072, 21.96], [-1.045, 3.709, 21.954], [0.639, 1.33, 21.95], [-2.308, 8.15, 23.266], [-0.621, 5.775, 23.273], [1.045, 3.403, 23.259], [0.215, 9.937, 23.247], [1.893, 7.551, 23.255], [3.575, 5.19, 23.238], [-0.202, 7.861, 24.773], [1.488, 5.472, 24.784], [3.154, 3.119, 24.769], [-2.732, 6.066, 24.782], [-1.052, 3.69, 24.789], [0.624, 1.328, 24.776], [-2.306, 8.164, 26.532], [-0.613, 5.781, 26.537], [1.051, 3.394, 26.565], [0.2, 9.944, 26.58], [1.869, 7.54, 26.58], [3.59, 5.183, 26.622]]}, "structure_relaxed_in_r2scan": {"lattice_angstrom": [[5.035, 3.561, 0.0], [-5.035, 7.121, 0.0], [-0.042, 3.841, 39.572]], "species": ["Cu", "Cu", "Cu", "Cu", "Cu", "Cu", "Cu", "Cu", "Cu", "Cu", "Cu", "Cu", "Ti", "Ti", "Ti", "Ti", "Ti", "Ti", "C", "C", "C", "C", "C", "C", "C", "C", "C", "C", "C", "C", "C", "C", "C", "C", "C", "C", "C", "C", "C", "C", "C", "C", "C", "C", "C", "C", "C", "C", "C", "C", "C", "C", "C", "C", "C", "C", "C", "C", "C", "C", "C", "C", "C", "C", "C", "C", "C", "C", "C", "C", "C", "C", "C", "C", "C", "C", "C", "C", "C", "C", "C", "C", "C", "C", "C", "C", "C", "C", "C", "C", "C", "C", "C", "C", "C", "C", "C", "C", "C", "C", "C", "C", "C", "C", "C", "C", "C", "C", "C", "C", "C", "C", "C", "C", "C", "C", "C", "C", "C", "C", "C", "C", "C", "C", "C", "C", "C", "C", "C", "C", "C", "C", "C", "C", "C", "C", "C", "C", "C", "C", "C", "C", "C", "C", "C", "C", "C", "C", "C", "C", "C", "C", "C", "C", "C", "C", "C", "C", "C", "C", "C", "C", "C", "C", "C", "C", "C", "C", "C", "C", "C", "C", "C", "C", "C", "Ti", "Ti", "Ti", "Ti", "Ti", "Ti", "Cu", "Cu", "Cu", "Cu", "Cu", "Cu", "Cu", "Cu", "Cu", "Cu", "Cu", "Cu", "Ti", "Ti", "Ti", "Ti", "Ti", "Ti", "Ti", "Ti", "Ti", "Ti", "Ti", "Ti", "Cu", "Cu", "Cu", "Cu", "Cu", "Cu", "Cu", "Cu", "Cu", "Cu", "Cu", "Cu", "Ti", "Ti", "Ti", "Ti", "Ti", "Ti", "Cu", "Cu", "Cu", "Cu", "Cu", "Cu", "Cu", "Cu", "Cu", "Cu", "Cu", "Cu", "Ti", "Ti", "Ti", "Ti", "Ti", "Ti", "Ti", "Ti", "Ti", "Ti", "Ti", "Ti"], "cartesian_positions_angstrom": [[-0.238, 4.033, -11.64], [2.407, 5.786, -11.6], [0.766, 8.086, -11.543], [1.593, 1.546, -11.547], [3.928, 3.556, -11.488], [-1.873, 6.411, -11.526], [-1.278, 8.566, -10.347], [1.753, 3.7, -10.306], [0.308, 5.98, -10.34], [-0.469, 2.044, -10.314], [-2.204, 4.264, -10.228], [-4.08, 6.584, -10.22], [2.531, 5.682, -8.849], [1.497, 1.664, -8.765], [-1.87, 6.349, -8.769], [0.621, 7.864, -8.561], [3.881, 3.375, -8.527], [0.015, 4.324, -8.378], [-1.437, 8.291, -8.351], [3.765, 5.323, -6.956], [0.003, 2.614, -6.96], [0.0, 6.227, -6.94], [-1.277, 8.936, -6.938], [1.253, 5.363, -6.919], [-3.763, 5.376, -6.884], [-1.252, 5.374, -6.886], [0.025, 9.776, -6.869], [2.502, 6.21, -6.892], [2.505, 2.651, -6.864], [-2.518, 6.189, -6.843], [1.259, 1.794, -6.816], [1.253, 4.44, -5.678], [0.002, 3.554, -5.685], [-2.515, 3.569, -5.691], [-1.258, 7.994, -5.665], [0.0, 7.139, -5.68], [1.26, 8.003, -5.66], [-1.253, 4.432, -5.678], [3.772, 4.442, -5.68], [2.512, 3.576, -5.672], [-0.001, 0.001, -5.659], [-2.516, 7.125, -5.664], [-3.775, 7.991, -5.646], [-1.261, 8.903, -4.415], [1.272, 5.345, -4.412], [-1.253, 1.78, -4.415], [1.262, 8.901, -4.403], [0.004, 2.667, -4.413], [2.53, 6.236, -4.413], [-1.25, 5.342, -4.408], [0.009, 6.225, -4.413], [2.514, 2.67, -4.401], [-0.002, 9.784, -4.394], [-2.509, 6.225, -4.394], [1.26, 1.774, -4.396], [-2.518, 7.121, -3.147], [1.259, 8.011, -3.147], [2.518, 3.561, -3.147], [-3.777, 8.011, -3.147], [0.0, 3.561, -3.147], [3.777, 4.451, -3.147], [0.0, 7.121, -3.147], [-1.259, 4.451, -3.147], [0.0, 0.0, -3.147], [-1.259, 8.011, -3.147], [-2.518, 3.561, -3.147], [1.259, 4.451, -3.147], [-1.259, 8.902, -1.888], [-2.518, 6.231, -1.888], [3.777, 5.341, -1.888], [2.518, 2.67, -1.888], [1.259, 5.341, -1.888], [0.0, 2.67, -1.888], [-3.777, 5.341, -1.888], [0.0, 6.231, -1.888], [1.259, 1.78, -1.888], [0.0, 9.792, -1.888], [-1.259, 5.341, -1.888], [2.518, 6.231, -1.888], [0.0, 0.0, -0.629], [-1.259, 8.011, -0.629], [0.0, 3.561, -0.629], [3.777, 4.451, -0.629], [-2.518, 3.561, -0.629], [1.259, 4.451, -0.629], [-2.518, 7.121, -0.629], [1.259, 8.011, -0.629], [2.518, 3.561, -0.629], [1.259, 0.89, -0.629], [0.0, 7.121, -0.629], [-1.259, 4.451, -0.629], [1.259, 1.78, 0.629], [0.0, 9.792, 0.629], [1.259, 5.341, 0.629], [0.0, 2.67, 0.629], [-1.259, 5.341, 0.629], [2.518, 6.231, 0.629], [-1.259, 8.902, 0.629], [-2.518, 6.231, 0.629], [-1.259, 1.78, 0.629], [2.518, 2.67, 0.629], [-3.777, 5.341, 0.629], [0.0, 6.231, 0.629], [2.518, 3.561, 1.888], [1.259, 0.89, 1.888], [-2.518, 3.561, 1.888], [1.259, 4.451, 1.888], [0.0, 7.121, 1.888], [-1.259, 4.451, 1.888], [0.0, 0.0, 1.888], [-1.259, 8.011, 1.888], [0.0, 3.561, 1.888], [3.777, 4.451, 1.888], [-2.518, 7.121, 1.888], [1.259, 8.011, 1.888], [-1.259, 1.78, 3.147], [2.518, 2.67, 3.147], [-1.259, 5.341, 3.147], [2.518, 6.231, 3.147], [-3.777, 5.341, 3.147], [0.0, 6.231, 3.147], [1.259, 1.78, 3.147], [0.0, 9.792, 3.147], [1.259, 5.341, 3.147], [0.0, 2.67, 3.147], [-1.259, 8.902, 3.147], [-2.518, 6.231, 3.147], [2.521, 3.563, 4.398], [1.261, 0.89, 4.4], [1.259, 4.452, 4.405], [-0.001, 3.565, 4.405], [0.002, 0.002, 4.403], [-2.514, 7.121, 4.404], [-0.002, 7.12, 4.413], [3.777, 4.454, 4.407], [-1.256, 8.013, 4.41], [-2.523, 3.569, 4.407], [-1.26, 4.453, 4.413], [1.254, 8.016, 4.416], [1.264, 1.783, 5.65], [2.522, 2.67, 5.646], [1.259, 5.34, 5.664], [-2.514, 6.233, 5.661], [-1.252, 8.903, 5.67], [-1.258, 1.793, 5.665], [0.004, 2.673, 5.664], [2.515, 6.237, 5.668], [0.002, 9.793, 5.667], [-3.775, 5.344, 5.681], [-1.26, 5.343, 5.677], [0.002, 6.228, 5.676], [1.255, 0.883, 6.905], [2.517, 3.564, 6.905], [-2.52, 7.135, 6.925], [1.256, 4.435, 6.924], [-0.005, 0.028, 6.918], [-1.256, 7.995, 6.939], [3.772, 4.428, 6.911], [-0.008, 3.573, 6.937], [0.006, 7.124, 6.951], [-1.265, 4.451, 6.954], [-2.51, 3.566, 6.958], [1.259, 8.0, 6.961], [1.272, 1.809, 8.094], [2.505, 2.638, 8.095], [-2.522, 6.225, 8.108], [1.263, 5.344, 8.107], [-1.252, 8.967, 8.149], [-0.007, 2.602, 8.149], [-0.017, 9.809, 8.149], [-1.243, 1.761, 8.147], [-3.804, 5.392, 8.18], [2.544, 6.178, 8.179], [0.014, 6.212, 8.22], [-1.271, 5.359, 8.224], [-0.076, 7.95, 9.74], [-1.18, 3.62, 9.741], [3.286, 3.133, 9.914], [0.493, 1.315, 9.913], [-2.674, 5.984, 10.055], [1.418, 5.585, 10.054], [1.061, 3.362, 11.41], [-2.318, 8.208, 11.41], [-0.627, 5.784, 11.489], [0.255, 9.874, 11.529], [3.526, 5.256, 11.53], [1.889, 7.565, 11.561], [-1.006, 3.736, 12.74], [3.159, 3.143, 12.751], [0.621, 1.304, 12.751], [-0.251, 7.832, 12.74], [1.441, 5.442, 12.82], [-2.694, 6.126, 12.82], [1.891, 7.564, 14.323], [3.577, 5.198, 14.33], [0.204, 9.931, 14.328], [-0.626, 5.784, 14.352], [1.049, 3.393, 14.33], [-2.302, 8.174, 14.33], [-0.206, 7.864, 16.121], [1.474, 5.484, 16.115], [3.148, 3.121, 16.117], [-2.728, 6.082, 16.115], [-1.046, 3.704, 16.121], [0.635, 1.325, 16.118], [1.893, 7.563, 17.645], [3.57, 5.193, 17.645], [0.21, 9.934, 17.647], [-0.628, 5.784, 17.64], [1.052, 3.406, 17.644], [-2.302, 8.16, 17.642], [-0.205, 7.857, 18.931], [1.469, 5.486, 18.924], [3.152, 3.113, 18.927], [-2.724, 6.081, 18.921], [-1.045, 3.71, 18.93], [0.633, 1.33, 18.925], [-2.305, 8.156, 20.392], [-0.627, 5.783, 20.397], [1.052, 3.408, 20.396], [0.216, 9.935, 20.401], [1.892, 7.566, 20.398], [3.571, 5.19, 20.388], [-0.213, 7.857, 21.864], [1.476, 5.484, 21.865], [3.151, 3.113, 21.862], [-2.718, 6.084, 21.881], [-1.05, 3.709, 21.866], [0.638, 1.327, 21.864], [-2.304, 8.171, 23.157], [-0.611, 5.778, 23.157], [1.053, 3.406, 23.142], [0.205, 9.935, 23.154], [1.882, 7.556, 23.148], [3.577, 5.186, 23.134], [-0.21, 7.859, 24.667], [1.494, 5.47, 24.675], [3.146, 3.133, 24.69], [-2.727, 6.075, 24.661], [-1.048, 3.697, 24.66], [0.631, 1.337, 24.67], [-2.307, 8.159, 26.438], [-0.617, 5.772, 26.432], [1.024, 3.394, 26.485], [0.219, 9.942, 26.45], [1.887, 7.556, 26.455], [3.611, 5.215, 26.518]]}}], "notes_on_the_results": {"notes": ["the search could add or remove atoms at the chemical potentials given, as if from a reservoir, and the interface energy includes what that gained; had the two crystals been their only source, with pure elements left over, the same cells would give 2.51 J/m², or less if those elements reacted in turn"]}, "run_times": ["structure search with the learned potential PET-MAD, 2 runs (246 to 247 atoms): 1,791 to 2,001 s each on 16 vCPUs (AMD EPYC).", "r²SCAN relaxation in our DFT code, 2 runs (246 to 247 atoms): 1,268 to 2,848 s each on 16 vCPUs (AMD EPYC).", "r²SCAN single point in our DFT code (246 atoms): 1,520 s on 16 vCPUs (AMD EPYC).", "r²SCAN single point in our DFT code (247 atoms): 399 s on 16 vCPUs (AMD EPYC)."]}